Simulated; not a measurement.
{"formula": "ZnS", "space_group": "P6_3mc", "property": "point defect", "of": {"defect": "Al on Zn's site", "site": ["Zn", "2a", 0, 0, 0.2002]}, "method": {"name": "HSE06 supercell at one k-point, with the atoms held where r²SCAN left them after a search in PBEsol, and corrected for its size", "program": "VASP 6.6.1, with our DFT code for the band gap and the permittivities, and pydefect 0.10.1 for the correction", "known_error": "Twenty donors' levels were 0.13 eV from measured ones on average, but the eight deeper than 0.1 eV were 0.3 off and the worst 1.2."}, "notes": ["Only the nearest neighbours are listed, so longer bonds may be left out.", "The remaining notes are on the crystal's structure and ground state.", "The gap in r²SCAN is typically 20 to 30% too narrow, by our tests."], "caution": "Some of these results are doubtful; see the notes after them.", "structure": {"cell": {"a": 3.811, "c": 31.137}, "sites": [["Zn", "2a", 0, 0, 0], ["Zn", "2a", 0, 0, 0.2002], ["Zn", "2b", "1/3", "2/3", 0.1001], ["Zn", "2b", "1/3", "2/3", 0.4001], ["Zn", "2b", "1/3", "2/3", 0.8001], ["S", "2a", 0, 0, 0.0749], ["S", "2a", 0, 0, 0.2751], ["S", "2b", "1/3", "2/3", 0.1752], ["S", "2b", "1/3", "2/3", 0.475], ["S", "2b", "1/3", "2/3", 0.8751]], "relaxed_in": "r²SCAN", "starting_structure": "a measured one from the Crystallography Open Database"}, "values": {"host_band_gap_eV": 3.38, "stable_charges": [1, 0], "transition_levels": [{"charges": "+1/0", "above_valence_band_eV": 3.34, "below_conduction_band_eV": 0.04, "kind": "shallow donor"}]}, "measured": ["Measured on ZnS (phase not stated): defect level below the conduction band 74 meV (for Al, donor, cation site).", "Measured on ZnS (phase not stated): defect level below the conduction band 0.1 eV (for Al, donor, approximate).", "Measured on ZnS (phase not stated): defect level below the conduction band 180 meV (for Al, donor).", "Measured on ZnS (phase not stated): defect level below the conduction band 100 meV (for Al, donor)."], "ground_state": {"method": "r²SCAN", "program": "our DFT code", "energy_above_hull_meV_per_atom": 0, "magnetic_order": "none"}, "notes_on_the_results": {"notes": ["Charges from +1 to −1 were calculated, in a supercell of 180 atoms whose images lie 11.4 Å apart. There, at one mean-value k-point, away from Γ, VASP relaxed 13 defect structures with PBEsol, and then, with r²SCAN, the best at each charge that the defect held. A relaxation stops, often at its first step in the second functional, once it is predicted to gain under 4 meV more in the first or 8 meV in the second, and that gain is counted. One that runs out of steps may have up to 50 meV left. The size correction (after Kumagai and Oba) uses a static permittivity of 8.5 to 8.6 by axis. Of three sites it is on the one that is lowest at a charge of +1, by 0.02 and 0.03 eV in PBEsol. Its other charges were started only there, and on another site its levels may differ. Of the five sites that Zn has, only three were calculated.", "VASP then ran HSE06 on three of the defect's structures and on the perfect cell, with the atoms held. Those are the states that were stable in r²SCAN or might become so, and the hybrid hasn't tested any other charge. The valence-band top is the perfect cell's highest level, moved by r²SCAN's step from its k-point to the true top, and the gap of 3.4 eV is HSE06's by our DFT code.", "As the Fermi level rises through the gap, the defect's charge goes from +1 to 0. (+1/0) is shallow: no deeper state of its electron was found, and a hydrogen-like model with a calculated band mass of 0.2 free-electron masses binds it by roughly 0.038 eV. No negative state was found to be stable in the gap (though the crossing (+1/−1) lies only 0.31 eV inside the conduction band).", "Counting from the valence-band top, the study from r²SCAN's energies, in the same gap, has (+1/0) shallow, about 0.038 eV from the conduction-band bottom by a hydrogen-like model.", "At a charge of +1, it has 4 S at 2.27 Å, where Zn had 4 S at 2.33 Å.", "At a charge of −1 the extra electrons spread widely from each of the search's usual starting structures that settled in PBEsol, whose conduction band lies too low. So four distorted starting structures were relaxed again at a k-point where that band lies 0.76 eV higher. The lowest structure that kept those electrons localised was relaxed in r²SCAN at the usual k-point, and kept them there too.", "A shallow level's depth isn't the hybrid's own, since the model takes its mass and permittivity from the study in r²SCAN. HSE06 often makes so wide a gap too narrow, by a few tenths of an eV or, in the widest, by over 2 eV, so levels may lie further from one edge or both than is given, and one just inside the true gap may be missed.", "Another form of this crystal is 1 meV per atom lower, so this one may be unstable to a distortion that this supercell can't hold."]}, "run_times": {"this_property": ["Our DFT code, r²SCAN single point (20 atoms, 36 k-points): 9 s on 4 vCPUs (AMD EPYC).", "Our DFT code, HSE06 single point (20 atoms, 36 k-points): 36 s on 16 vCPUs (AMD EPYC).", "Our DFT code, r²SCAN single point with band energies (20 atoms, 64 k-points, bands at 4 k-points): 15 s on 4 vCPUs (AMD EPYC).", "Our DFT code, r²SCAN DFPT Γ-point phonons, permittivity and Born charges with their ground state (20 atoms, 49 k-points, further k-points of its own for the field's response): 92 s on 16 vCPUs (AMD EPYC).", "pydefect, finite-size charge corrections, 19 runs: 2 to 8 s each on 4 vCPUs, summing to 69 s.", "Its runs, timed or not, include those on the perfect crystal, and the semilocal search for the defect's structures."]}}